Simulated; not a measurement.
{"formula": "Y2BiO2", "space_group": "I4/mmm", "property": "core-level binding energy in X-ray photoemission", "of": {"line": "Bi 4f7/2"}, "method": {"name": "HSE06 without the valence electrons' spin–orbit coupling, with a core electron lifted to the Fermi level on one atom in a supercell of 45 atoms, and the valence electrons relaxed (ΔSCF)", "program": "dft", "known_error": "In our tests without moments, this calculation in HSE06 put 15 measured lines of elements past Ti too low by 0.4 to 2.8 eV, so only differences between one element's crystals should be set against measurements."}, "notes": ["The energies are the calculation's own, with no measured line to set their scale. In the supercell, the DFT code's search for a lower state of the electrons was off. Satellites, vibrations and surfaces are left out."], "structure": {"cell": {"a": 3.869, "c": 13.491}, "sites": [["Y", "4e", 0, 0, 0.3314], ["Bi", "2a", 0, 0, 0], ["O", "4d", 0, 0.5, 0.25]], "relaxed_in": "r²SCAN", "starting_structure": "a calculated one from the Materials Project"}, "values": {"binding_energy_from_the_fermi_level_eV": 154.79, "counted_from": "the Fermi level"}, "ground_state": {"method": "r²SCAN", "program": "dft", "energy_above_hull_meV_per_atom": 0, "magnetic_order": "none"}, "notes_on_the_results": {"notes": ["The same calculation in plain r²SCAN gives 156.06 eV. Part of that difference is the core's own, and alike in all of the element's crystals.", "The energies include −0.12 eV, by which a finer search of the k-points moves their zero in the ground state's own functional."]}, "run_times": {"this_property": ["HSE06 single point (5 atoms, 243 k-points): 30 s on 16 vCPUs (AMD EPYC).", "HSE06 ΔSCF core-level binding energy from a ground state and a spin-polarised core-hole run (45 atoms, 3×3×3 k-mesh): 15 min on 32 vCPUs (AMD EPYC).", "r²SCAN single point (5 atoms, 243 k-points): 5 s on 4 vCPUs (AMD EPYC).", "r²SCAN ΔSCF core-level binding energy from a ground state and a spin-polarised core-hole run (45 atoms, 3×3×3 k-mesh): 45 s on 16 vCPUs (AMD EPYC).", "Together these used 8.2 vCPU-hours."]}}